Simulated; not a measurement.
{"formula": "Ba2HfTiO6", "space_group": "P4mm", "property": "band gap under pressure", "method": {"name": "r²SCAN, from cells of slightly less and more volume with the shape and atoms relaxed, at 0 K", "program": "dft", "known_error": "In our tests of r²SCAN on nine mostly stiff crystals without moments, the gap's dE/d ln V was on average 1.0 eV from the measured one and its dE/dP 7 meV per GPa, though a soft crystal's error per GPa can be many times that."}, "notes": ["The slopes leave out spin–orbit coupling, which can change them.", "The remaining notes are on the crystal's structure and ground state.", "The gap in r²SCAN is typically 20 to 30% too narrow, by our tests."], "values": {"gap_slope_with_pressure_meV_per_GPa": 13.3, "gap_slope_with_log_volume_eV": -2.03, "least_direct_gap_slope_with_log_volume_eV": -2.12, "hydrostatic_bulk_modulus_GPa": 152}, "structure": {"cell": {"a": 5.75, "c": 4.173}, "sites": [["Ba", "2c", 0.5, 0, 0], ["Hf", "1a", 0, 0, 0.4912], ["Ti", "1b", 0.5, 0.5, 0.529], ["O", "1a", 0, 0, 0.9874], ["O", "1b", 0.5, 0.5, 0.9613], ["O", "4d", 0.257, 0.257, 0.4826]], "relaxed_in": "r²SCAN", "starting_structure": "a calculated one, made by putting other elements into a structure from the Materials Project or the Crystallography Open Database and relaxing it with the learned potential PET-OMat"}, "ground_state": {"method": "r²SCAN", "program": "dft", "energy_above_hull_meV_per_atom": 2, "band_gap_eV": 2.94, "band_gap_with_spin_orbit_eV": 2.94, "magnetic_order": "none"}, "notes_on_the_results": {"notes": ["With 2% less and more volume (steps of 0.02 in ln V), and the shape and atoms relaxed, the pressure changes by +3.20 and −2.89 GPa, which is a bulk modulus of 152 GPa. Each 1% of volume changes a by 0.27% and c by 0.47%.", "The r²SCAN gap changes by +41 meV when squeezed and by −41 meV when stretched, so dE/d ln V is −2.03 eV and dE/dP is 13.3 meV per GPa.", "The least direct gap changes by +42 meV when squeezed and by −42 meV when stretched, so its dE/d ln V is −2.12 eV and its dE/dP is 14.0 meV per GPa."]}, "run_times": {"this_property": ["r²SCAN relaxation in a fixed cell, 4 runs (10 atoms, 300 k-points): from 10 s (3 steps) to 18 s (5 steps) on 16 vCPUs (AMD EPYC), summing to 54 s.", "r²SCAN relaxation in a fixed cell (10 atoms, 300 k-points, 4 steps): 39 s on 4 vCPUs (AMD EPYC).", "r²SCAN single point with band energies, 3 runs (10 atoms, 72 k-points, bands at 58 k-points): 14 to 16 s each on 4 vCPUs (AMD EPYC), summing to 45 s.", "Together these used 20 vCPU-minutes."]}}